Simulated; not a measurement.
{"film": "amorphous In–Ga–Zn oxide (In:Ga:Zn = 2:1:3)", "defect": "one added H", "method": "Plane-wave PAW DFT in VASP 6.6.1, with the potentials In_d, Ga_d_GW, Zn, O and H, at 450 eV, in a periodic amorphous cell of about 72 metal atoms, made self-consistent at the one k-point (¼, ¼, ¼). Each run begins with a rough one in PBEsol, which in a charged cell gives a BRMIX warning, as it starts from neutral atoms. Every run is a single point at a structure that r²SCAN relaxed in our DFT code, in a cell that a learned potential had quenched. A defect's structure is a minimum from a search about one site. It needn't be the lowest there, nor its charge the stable one. The cell has one defect for about 100 O, and a uniform background cancels any charge. Its O are matched to the perfect film's by the least movement, which also names any vacant site, and a distance from the defect is from the nearest of that site and its H. r²SCAN and LAK are meta-GGAs, and HSE06 is a screened hybrid. A quadrupole coupling, as NMR sees it, is C_Q = eQV_zz/h, where V_zz is the largest principal value in size of the electric field gradient at the nucleus, with the atoms at rest and no spin. η is that tensor's asymmetry, from 0 to 1, and near 1 the sign of C_Q means little. Q is 2.85783 for ²H, −25.58 for ¹⁷O, 772 for ¹¹⁵In, 107 for ⁷¹Ga and 122 for ⁶⁷Zn, in mb (Pyykkö, Mol. Phys. 116, 1328, 2018), the last good to 8%. The cores are frozen, so their polarisation is left out. The atoms described are any H, any hydroxyl's O, the nearest metal to any H on metal and, where electrons are trapped, the nearby metal or pair of metals whose spheres gain most s electrons in r²SCAN. Beside an H, those must also match the metals that hold the electrons in our DFT code. If that leaves no O or no metal, the most changed one is added, which is that within 4 Å whose 1s level the defect moves most, up or down. In, Ga and Zn count as bonded to O within 2.65, 2.35 and 2.5 Å, and to H within 2.45, 2.2 and 2.25, and H to O within 1.3.", "film's_making": "The film is modelled by 7 cubic, periodic and stoichiometric cells of 162 atoms, with no surface and no hydrogen of their own. A learned potential cooled each from a melt, at 10 K/ps from 1,900 to 700 K, at no pressure. 3 more of this film's cells were dropped for beginning to crystallise. r²SCAN relaxed the cells to zero pressure, though a cube keeps a shear stress of about 1 GPa, and aged them: it put a vacancy (neutral, and +2) or a proton at each O, or a hydride beside each metal atom, relaxed, undid that and relaxed again, and kept any form that was over 0.04 eV lower with no O–O or metal–metal bond. A wider search can still find lower ones. A sputtered or ALD film isn't made so, and its structure may differ.", "known_errors": "Against PySCF's r²SCAN with all electrons in 11 small molecules, the gradients at In, Ga and Zn were on average 10 to 12% too small with the usual potentials, and 2 to 4% with semicore ones, which free the next s and p shells. With either they were about 4% too small at O, and 3% too large at H. In four cells of amorphous InGaZnO₄, semicore potentials raised In's by 10%, Ga's by 9% and Zn's by 4%. No value here is corrected for that. In five defects' cells with the usual potentials, a cutoff of 600 eV or four k-points moved an element's in r²SCAN by under 1% on average. No larger cell was tried, and no second code has repeated a film.", "lab_check": "Against seven measured couplings of Zn, Ga and O in crystalline oxides and hydroxides, r²SCAN's median miss was 20%, which misses our bar of 15%, LAK's 20% and HSE06's 18%. r²SCAN's were 20 to 26% too small at three Ga, 43% at the one Zn, and up to 17% too large at three O. With semicore potentials, which we tried afterwards, its median miss was 18%. We found none at In or H, or in a film.", "series": "Quadrupole couplings: added H atoms in amorphous In–Ga–Zn oxide (In:Ga:Zn = 2:1:3)", "cell": {"name": "cell 2, site 161", "atoms_with_no_defect": "In24 Ga12 Zn36 O90", "side_Å": 12.63, "film's_density_g/cm³": 6.06}, "charge": "−1", "hydrogen_is": "H on metal", "atoms_within_4_Å_of_the_defect_or_described_below,_by_their_numbers_in_this_cell,_xyz_in_Å": "H 162: 0.00 0.00 0.00; Ga 25: -0.46 1.61 0.17; Zn 50: 1.37 0.14 -1.44; Zn 59: -1.52 -0.38 -1.81; O 129: 1.45 1.91 -0.44; O 142: -2.21 -1.14 -0.07; O 123: -1.60 1.49 -1.34; O 137: 0.13 -1.19 -2.40; O 117: -0.14 1.80 2.02; Zn 45: 1.74 -2.02 0.98; O 92: 2.45 -1.39 -0.74; O 125: 1.17 -1.08 2.47; Zn 51: 0.97 -2.68 -1.55; O 109: 0.35 -3.28 0.29; Ga 34: -3.34 0.10 0.62; In 17: 1.62 0.93 2.86; O 161: -2.81 1.74 1.22; In 6: -1.79 -3.12 0.10; O 86: -0.59 3.62 0.16; O 96: 1.91 1.08 -3.09; Zn 40: -0.35 -1.14 3.60; Zn 41: 3.29 1.96 0.23; Zn 43: 0.86 3.59 -1.17; O 104: -2.04 -0.33 3.39", "about_this_form": ["A wider search in r²SCAN has since found a lower form at this site and charge.", "This form came from a search for H on metal, which usually isn't the lowest at this charge: in r²SCAN a hydroxyl beside a metal–metal bond is often lower."], "nuclei": [{"nucleus": "²H of atom 162", "is": "an H on metal", "neighbours_(and_how_many_O_each_metal_has)": "Ga at 1.68 Å (4 O), Zn at 1.99 Å (4 O); nearest O at 2.43 and 2.49 Å", "C_Q_MHz": {"r²SCAN": 0.043, "LAK": 0.045, "HSE06": 0.045}, "η": {"r²SCAN": 0.25, "LAK": 0.23, "HSE06": 0.27}}, {"nucleus": "¹⁷O of atom 117", "is": "the most changed O within 4 Å", "neighbours_(and_how_many_O_each_metal_has)": "Ga at 1.89 Å (4 O), In at 2.14 Å (5 O), In at 2.24 Å (5 O), In at 2.32 Å (5 O)", "from_the_defect_Å": 2.71, "in_the_perfect_film": "Ga at 1.82 Å (5 O), In at 2.09 Å (5 O), In at 2.17 Å (5 O)", "moved_from_there_Å": 0.46, "in_the_perfect_film_in_r²SCAN": {"C_Q_MHz": 4.69, "η": 0.71}, "C_Q_MHz": {"r²SCAN": 1.83, "LAK": -1.74, "HSE06": 1.94}, "η": {"r²SCAN": 1.0, "LAK": 0.93, "HSE06": 0.98}}, {"nucleus": "⁷¹Ga of atom 25", "is": "the nearest metal to an H on metal", "neighbours": "O at 1.89, 1.90, 2.02 and 2.02 Å; H at 1.68 Å; nearest metal Zn at 2.72 Å", "from_the_defect_Å": 1.68, "in_the_perfect_film": "O at 1.82, 1.86, 1.91, 2.06 and 2.15 Å; nearest metal Zn at 2.66 Å", "moved_from_there_Å": 0.44, "in_the_perfect_film_in_r²SCAN": {"C_Q_MHz": -30.3, "η": 0.35}, "C_Q_MHz": {"r²SCAN": 25.9, "LAK": 26.4, "HSE06": 26.6}, "η": {"r²SCAN": 0.39, "LAK": 0.37, "HSE06": 0.39}}], "other_atoms_within_4_Å": {"columns": "the atom (and its neighbours), its distance from the defect in Å, C_Q in MHz in the perfect film in r²SCAN, the same here in r²SCAN, LAK and HSE06, and η here in r²SCAN", "rows": ["Zn 50 (4 O and 1 H, was 4 O) 1.99 23.8 18.8 19.1 18.8 0.54", "Zn 59 (4 O) 2.40 15.8 -14.4 -14.6 -14.9 0.58", "O 129 (GaZn3) 2.43 3.56 2.74 2.60 2.81 0.90", "O 142 (InGaZn) 2.49 4.39 5.65 5.36 5.83 0.81", "O 123 (InGaZn) 2.57 4.41 3.81 3.54 3.95 0.78", "O 137 (Zn4) 2.68 2.11 1.96 1.85 2.05 0.68", "Zn 45 (4 O) 2.84 -25.8 -26.4 -26.6 -27.5 0.78", "O 92 (InZn3) 2.91 2.71 -2.47 -2.31 -2.66 0.92", "O 125 (InZn2) 2.94 4.02 4.49 4.16 4.66 0.25", "Zn 51 (4 O) 3.24 22.0 22.2 22.8 22.8 0.73", "O 109 (In2Zn2) 3.31 3.42 3.35 3.15 3.53 0.46", "Ga 34 (4 O) 3.40 -8.4 -15.6 -15.6 -16.2 0.41", "In 17 (5 O) 3.41 190 207 205 221 0.13", "O 161 (InGaZn, was InGa2Zn) 3.52 2.44 3.44 3.31 3.54 0.73", "In 6 (4 O) 3.60 236 209 -205 222 0.99", "O 86 (In2GaZn) 3.67 2.49 2.49 2.31 2.68 0.56", "O 96 (InGaZn) 3.79 3.67 -3.55 -3.42 -3.69 0.97", "Zn 40 (4 O) 3.79 -32.2 29.2 29.7 29.7 0.76", "Zn 41 (4 O) 3.83 9.4 9.8 9.9 10.1 0.20", "Zn 43 (4 O) 3.87 -18.2 -15.8 -15.9 -16.5 0.72", "O 104 (InZn2) 3.97 5.56 5.46 5.07 5.67 0.47"]}, "run_times": ["r²SCAN ground state, with core levels and field gradients, in VASP, 2 runs (162 to 163 atoms): 436 to 1,687 s each on 16 vCPUs (AMD EPYC, Intel Xeon).", "LAK ground state, with core levels and field gradients, in VASP (163 atoms): 691 s on 16 vCPUs (Intel Xeon).", "HSE06 ground state, with core levels and field gradients, in VASP (163 atoms): 2,319 s on 16 vCPUs (Intel Xeon)."]}